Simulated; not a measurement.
{"formula": "CaMg2As2", "space_group": "P-3m1", "property": "Seebeck coefficient against doping and temperature", "of": {"carriers": "holes"}, "method": {"name": "Boltzmann equation at a constant relaxation time, on r²SCAN's bands with spin–orbit coupling", "program": "The DFT code and BoltzTraP2 26.3.1"}, "notes": ["BoltzTraP2 interpolated the bands from 440 k-points that symmetry leaves distinct, and misses further points near the edges by about 1 meV.", "Each mass is that of one parabolic band with as many holes and the same conductivity or Seebeck coefficient.", "The values without an axis are for grains of all orientations side by side.", "While one sign of carrier conducts, the coefficient depends on how the relaxation time changes with energy, and not on its length. The second set of values has scattering in proportion to the density of states, which in doped crystals missed measurements by more, nearly always falling short, and sometimes had the wrong sign.", "Doping only moves the Fermi level in the static crystal's bands, which is crude at 10²¹ per cm³. Phonon drag and polarons are left out, and whether the crystal can be so doped or so heated isn't calculated.", "The remaining notes are on the crystal's structure and ground state.", "The gap in r²SCAN is typically 20 to 30% too narrow, by our tests."], "caution": "Some of these results are doubtful; see the notes after them.", "values": {"net_doping_per_cm3": [1e+18, 1e+19, 1e+20, 1e+21], "seebeck_coefficient_microvolt_per_K": {"300 K": [405, 220, 96, 41], "600 K": [536, 342, 177, 80], "900 K": [619, 423, 242, 114]}, "seebeck_coefficient_with_scattering_by_density_of_states_microvolt_per_K": {"300 K": [323, 142, 34, 11], "600 K": [437, 244, 88, 26], "900 K": [511, 315, 140, 42]}, "seebeck_coefficient_by_axis_microvolt_per_K": {"a": {"300 K": [428, 244, 116, 45], "600 K": [566, 372, 198, 86], "900 K": [646, 449, 263, 122]}, "c": {"300 K": [392, 206, 79, 35], "600 K": [512, 318, 155, 70], "900 K": [593, 397, 218, 101]}}, "conductivity_over_relaxation_time_1e18_per_ohm_m_s": {"300 K": [0.061, 0.57, 4.4, 31], "600 K": [0.047, 0.46, 4.1, 31], "900 K": [0.04, 0.4, 3.7, 30]}, "conductivity_over_relaxation_time_by_axis_1e18_per_ohm_m_s": {"a": {"300 K": [0.032, 0.31, 3.1, 28], "600 K": [0.031, 0.31, 3.1, 28], "900 K": [0.03, 0.3, 3.0, 28]}, "c": {"300 K": [0.12, 1.1, 7.0, 37], "600 K": [0.078, 0.76, 6.1, 36], "900 K": [0.059, 0.58, 5.2, 35]}}, "undoped_seebeck_coefficient_microvolt_per_K": {"900 K": -296}, "undoped_seebeck_coefficient_with_scattering_by_density_of_states_microvolt_per_K": {"900 K": 249}, "undoped_seebeck_coefficient_by_axis_microvolt_per_K": {"a": {"900 K": -577}, "c": {"900 K": 589}}, "undoped_conductivity_over_relaxation_time_1e18_per_ohm_m_s": {"900 K": 0.00046}, "undoped_conductivity_over_relaxation_time_by_axis_1e18_per_ohm_m_s": {"a": {"900 K": 0.00053}, "c": {"900 K": 0.00033}}, "undoped_carriers_of_each_sign_per_cm3": {"900 K": 4500000000000000.0}, "fermi_level_below_the_valence_band_top_eV": {"300 K": [-0.05, 0.01, 0.12, 0.36], "600 K": [-0.18, -0.06, 0.09, 0.35], "900 K": [-0.34, -0.16, 0.04, 0.33]}, "conductivity_mass_in_electron_masses": {"300 K": [0.46, 0.49, 0.64, 0.9], "600 K": [0.6, 0.62, 0.69, 0.91], "900 K": [0.71, 0.71, 0.76, 0.93]}, "seebeck_mass_in_electron_masses": {"300 K": [0.5, 0.53, 0.74, 1.4], "600 K": [0.69, 0.71, 0.84, 1.4], "900 K": [0.89, 0.9, 0.98, 1.4]}, "highest_power_factor_over_relaxation_time_1e10_W_per_m_K2_s": {"300 K": 5.2, "600 K": 20, "900 K": 39}, "doping_at_that_power_factor_per_cm3": {"300 K": 1e+21, "600 K": 1e+21, "900 K": 1e+21}, "seebeck_coefficient_at_that_power_factor_microvolt_per_K": {"300 K": 41, "600 K": 80, "900 K": 114}, "with_a_coefficient_of_at_least_100_microvolt_per_K": {"highest_power_factor_over_relaxation_time_1e10_W_per_m_K2_s": {"300 K": 4.0, "600 K": 17}, "doping_at_that_power_factor_per_cm3": {"300 K": 9e+19, "600 K": 5e+20}, "seebeck_coefficient_at_that_power_factor_microvolt_per_K": {"300 K": 100, "600 K": 100}}, "gap_of_these_bands_eV": 1.61}, "structure": {"cell": {"a": 4.347, "c": 7.117}, "sites": [["Ca", "1a", 0, 0, 0], ["Mg", "2d", "1/3", "2/3", 0.3662], ["As", "2d", "1/3", "2/3", 0.7492]], "relaxed_in": "r²SCAN", "starting_structure": "a measured one from the Crystallography Open Database"}, "ground_state": {"method": "r²SCAN", "program": "dft", "energy_above_hull_meV_per_atom": 0, "magnetic_order": "none"}, "notes_on_the_results": {"notes": ["The bands have a gap of 1.61 eV, against a gap of 1.67 eV without spin–orbit coupling.", "Within 0.3 eV of their top, the valence bands have maxima at Γ (one valley) and at Γ (one valley, 0.11 eV lower).", "The undoped values hang on the gap, and the coefficient above all on the assumption that electrons and holes have the same relaxation time. At 900 K the two sets disagree even in its sign, so the bands alone don't settle it. At 900 K they hold only for a perfect crystal, since a real one's defects can outnumber so few carriers. At 900 K the coefficient can be tens of μV/K off, since the sums count no state over 18 kT from the Fermi level. At 300 and 600 K the gap is too wide for the sums to give them.", "The highest power factor is sought among the dopings of 10¹⁷ to 10²¹ per cm³ that give the coefficient the carriers' own sign, and leave the Fermi level within 0.5 eV of the gap. At 300, 600 and 900 K it is still rising at one of those limits. At 300 and 600 K its coefficient is under 100 μV/K in size, so the carriers' own conduction of heat would leave a poor thermoelectric."], "on_the_method": {"known_error": "In our only tests with gaps over 1 eV in r²SCAN, on three oxides and TiCoSb, whose gaps reach 2.2 eV, it fell short of all 14 measured coefficients, typically by a third."}}, "run_times": {"this_property": ["r²SCAN+SOC single point with band energies, 3 runs (5 atoms, 108 k-points): from 8 s (bands at 54 k-points) to 17 s (bands at 252 k-points) on 16 vCPUs (AMD EPYC), summing to 40 s.", "BoltzTraP2, band interpolation and Boltzmann transport (5 atoms, 7 bands, 440 irreducible k-points): 6 s on 4 vCPUs (AMD EPYC).", "BoltzTraP2, band interpolation and search for valleys (5 atoms, 7 bands, 440 irreducible k-points): 4 s on 4 vCPUs (AMD EPYC).", "Together these used 11 vCPU-minutes."]}}